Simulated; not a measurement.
{"formula": "CsBaVS4", "space_group": "P2_1/m", "property": "refractive index and optical absorption", "method": {"name": "r²SCAN+rVV10 by independent particles, moved to HSE06's gap, without excitons, local fields, phonons or spin–orbit coupling", "program": "dft", "known_error": "In our tests on 54 crystals with direct gaps over 1.2 eV, it missed the refractive index measured below the gap by 3% on average, while Abbe numbers were about a quarter too high, and absorption near the edge was often only half the measured."}, "notes": ["The onsets share the error of HSE06's gap. We have no test on such crystals, and in our tests on other compounds of early transition metals HSE06 was usually wider than the measured gap, mostly an edge of absorption, by 0.4 to 1.0 eV.", "Coordinates of k are in the reciprocal axes of the conventional cell.", "The remaining notes are on the crystal's structure and ground state.", "The gap in r²SCAN+rVV10 is typically 20 to 30% too narrow, by our tests."], "caution": "The crystal's structure or ground state is in some doubt; see the notes after the results.", "values": {"refractive_index_at_long_wavelengths": 2.28, "electronic_permittivity": 5.2, "refractive_index_at_589_nm": 2.49, "refractive_index_at_589_nm_by_polarisation": {"at 35° from c": 2.38, "along b": 2.54, "at 15° from a": 2.56}, "birefringence_at_long_wavelengths": 0.121, "birefringence_at_589_nm": 0.189, "abbe_number": null, "onset_of_direct_absorption_at_1_per_μm_eV": 2.64, "onset_above_band_gap_eV": 0.15, "onset_of_direct_absorption_at_10_per_μm_eV": 2.95, "direct_absorption_at_589_nm_per_μm": 0, "efficiency_of_an_ideal_solar_cell_0.5_μm_thick_by_direct_absorption_percent": 9.3}, "structure": {"cell": {"a": 6.56, "b": 6.841, "c": 9.801, "beta": 110.28}, "sites": [["Cs", "2e", 0.152, 0.25, 0.4078], ["Ba", "2e", 0.2818, 0.25, 0.9752], ["V", "2e", 0.6644, 0.25, 0.7927], ["S", "2e", 0.8325, 0.25, 0.0272], ["S", "2e", 0.8886, 0.25, 0.6797], ["S", "4f", 0.5409, 0.4991, 0.2603]], "relaxed_in": "r²SCAN+rVV10", "starting_structure": "a calculated one from the Alexandria database"}, "ground_state": {"method": "r²SCAN+rVV10", "program": "dft", "energy_above_hull_meV_per_atom": 10, "magnetic_order": "none"}, "notes_on_the_results": {"notes": ["Every transition is moved up by 0.72 eV, which makes the least direct gap 2.60 eV, as in HSE06. The band gap in HSE06 is 2.48 eV, and without phonons nothing is absorbed between the two.", "The transition across r²SCAN+rVV10's least direct gap, at a point near k = (0.36, 0, −0.24), is weak: its Kane energy 2|p|²/m is 0.05 eV, as a mean over polarisations. The first transition at that point whose mean Kane energy is 1 eV or more lies 1.52 eV higher.", "Some polarisation reaches 1 per μm at 2.61 eV, and at 2.93 eV all of them do, a spread of 0.33 eV. The first polarisation lies along b and the last at 44° from c, 90° apart.", "Up to 10 eV, the mean ε₂, smoothed by 0.1 eV, has 5 peaks, of which the lowest in energy and the most prominent are 4.4 at 3.4 eV, 6.6 at 4.4 eV, 4.9 at 5.5 eV and 4.3 at 8.3 eV.", "The mean index rises by 0.2778 from 656 to 486 nm, for an Abbe number of 5.4, which doesn't count, since the crystal absorbs at or near those wavelengths.", "Sunlight (AM1.5G) offers 6.4 mA/cm² above the band gap of 2.48 eV, of which a film 500 nm thick on a mirror, with no reflection at its front, absorbs 4.7 by direct transitions. With only the radiative loss of a perfect absorber with that gap, a film's efficiency would be 9.3%.", "The remaining notes are on the crystal's structure and ground state.", "The crystal lies 10 meV per atom above another structure of this formula, one from the Materials Project in space group Pnma."]}, "run_times": {"this_property": ["HSE06 single point with band energies (14 atoms, 24 k-points, bands at 7 k-points): 30 s on 16 vCPUs (Intel Xeon).", "r²SCAN+rVV10 single point with independent-particle optics (14 atoms, 48 k-points, 24-point k-mesh for the optics, 149 bands, k·p interpolation between the k-points): 98 s on 4 vCPUs (Intel Xeon).", "r²SCAN+rVV10 single point with independent-particle optics (14 atoms, 48 k-points, 1 k-point for the optics, 47 empty bands): 58 s on 4 vCPUs (Intel Xeon).", "Together these used 18 vCPU-minutes."]}}